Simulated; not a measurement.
{"series": "The size of Ir on a site of Ta in metals", "what_changes": "the host", "about": "These values are gathered from the members' own records, and the series may have further members that aren't given here. A pair of members is compared in the methods that have both. The methods disagree on it if two put it in opposite orders, each by more than any stated margin, and it's otherwise too close to tell if one is within that margin. Signs are counted likewise. A percentage is null where the mean size is within the margin. Agreement between methods doesn't show that they're right.", "quantities": [{"quantity": "the relaxation volume, in Å³", "methods_and_checks": ["Plane-wave PAW DFT, from supercells' stresses, with each method on its own lattice. On about 4×4×4 k-points the main method (PBEsol, or RPBE in Fe, Co and Ni) missed 63 measured volumes of solutes and vacancies in elemental metals by just over 25% of their mean size on average, with every clear sign right, which narrowly fails a mark that was set beforehand. It was worst in iron and for both vacancies that were checked, whose contractions came out about twice the measured ones. No compound was checked. The series' departures from straight lines depend on the k-mesh, and are unsure."], "members": [{"member": "WC-type TaN", "PBEsol": 1.1, "r²SCAN": 1.3, "RPBE": 1.5}, {"member": "rock-salt TaC", "PBEsol": -0.9, "r²SCAN": -0.6, "RPBE": -0.6}], "agreement": {"margin": 0.7, "all methods": {"on_each_member's_sign": {"agree": 1, "disagree": 0, "too_close_to_tell": 1}, "on_each_pair's_order": {"agree": 1, "disagree": 0}}, "r²SCAN against PBEsol": {"on_each_member's_sign": {"agree": 1, "disagree": 0, "too_close_to_tell": 1}, "on_each_pair's_order": {"agree": 1, "disagree": 0}, "mean_difference": 0.25, "mean_absolute_difference_as_percent_of_the_mean_size": 25.0, "mean_absolute_difference_in_changes_between_members_as_percent_of_their_mean_size": 5.0}, "RPBE against PBEsol": {"on_each_member's_sign": {"agree": 1, "disagree": 0, "too_close_to_tell": 1}, "on_each_pair's_order": {"agree": 1, "disagree": 0}, "mean_difference": 0.35, "mean_absolute_difference_as_percent_of_the_mean_size": 35.0, "mean_absolute_difference_in_changes_between_members_as_percent_of_their_mean_size": 5.0}}}]}